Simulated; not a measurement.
{"title": "A matched pair for the selective deposition of Ru: Ru(chd)(CO)₃, with BuPO₃H₂ as the inhibitor, on TiN(100) and on SiO₂", "precursor": "Ru(chd)(CO)₃ [tricarbonyl(1,3-cyclohexadiene)ruthenium]", "inhibitor": "BuPO₃H₂ [butylphosphonic acid]", "co-reactant": "H₂ [hydrogen]", "series": ["Selective deposition: each precursor, after BuPO₃H₂ [butylphosphonic acid], on two surfaces. The first is bare TiN(100), and the second is amorphous SiO₂ with 4.1 OH per nm²", "Selective deposition: Ru(chd)(CO)₃ [tricarbonyl(1,3-cyclohexadiene)ruthenium], after each inhibitor, on two surfaces. The first is bare TiN(100), and the second is amorphous SiO₂ with 4.1 OH per nm²"], "method": "Plane-wave PAW DFT, on periodic slabs. Learned potentials quenched any glass and proposed the poses and paths, and r²SCAN+rVV10 refined the lowest, so it gives the structures, bond lengths and charges. The other functionals' energies are single points on those structures, with hybrids only where the slab has a gap. A lower pose or path may exist, and only a few sorts of first reaction were searched. On a layer those were up to three sorts at what is left of the surface, and one attack on the inhibitor.", "known_errors": "Such calculations failed our test of whether they predict a measured selectivity. A kinetic rule, which we fixed beforehand, turned their energies into a call of growth on one surface, on the other, or with no selectivity. It was right for 22 of 50 published cases (44%), where always saying “no selectivity” is right for 25. Of the 25 selective cases it got 6 and had 3 backwards, and it called 9 of the other 25 selective. Where all the functionals agreed it was right for 19 of 38. On 24 further cases it got 11, as does that same guess. This tests the slabs, the energies and that rule together, and says nothing of any one energy's accuracy. The simpler comparisons of rates that are given here weren't tested themselves, and neither they nor the methods' agreement should be read as a forecast of whether or where a film grows. Each surface is one small, ideal patch, which is taken to stay as it is. A rate is that of the most reactive site that was found, however scarce, so a face with few such sites can seem as reactive as one with many. Steps, grain boundaries, dirt, later reactions, the precursor's decomposition in the gas and the growth of nuclei are left out, so a ratio of first steps' rates isn't a film's selectivity. This method's transition states missed our check against measurements: r²SCAN+rVV10 put 18 of 19, mostly of small molecules on silicon and metals, lower against the gas than experiments do, and was off by 0.38 eV on average (76% of their mean size, or 3.7 decades in a rate at 250 °C), and rev-vdW-DF2 by 0.30 eV (59%). A second check judged r²SCAN+rVV10's mean errors by pass marks that we fixed beforehand. Its measurements are mostly of small molecules, and its desorptions mostly of weakly bound ones, near 200 K. The 55 free-energy barriers to desorption from metals were 22% off, mostly too high, which passes, but is no better than guessing one value for all (rev-vdW-DF2 was 30% off, mostly too low, and misses). Without Au and Ag r²SCAN+rVV10's error is 32%, which would miss. The 31 on bare oxides and graphite were 18% off, which passes (rev-vdW-DF2 was 29% off, and misses). The 20 prefactors of desorption were 1.5 decades off, mostly too high, which only just passes, but is no better than guessing one value for all. The 16 free-energy barriers to a first reaction on metals were 26% off, mostly too low, which misses (rev-vdW-DF2 was 26% off, mostly too low, and misses). The 14 free-energy barriers to a layer's decomposition on metals were 51% off, mostly too high, which misses, and is no better than guessing one value for all (rev-vdW-DF2 was 50% off, and misses). The worst was four times too high, in a perfect layer that left its fragments no free site, and 3 more layers gave no value. The 10 chances that a precursor reacts at a collision were 4.2 decades off, too high in 8, which misses, and is no better than guessing one value for all (rev-vdW-DF2 was 4.0 decades off, too high in 8, and misses). About half of those references are our estimates from the dose that saturates a face, whereas the calculation is for its best site. The 12 chances that H₂ or CH₄ reacts at a collision with a metal were 1.6 decades off, too high in 12, which passes (rev-vdW-DF2 was 1.0 decades off, too high in 10, and passes). The 43 full layers' densities were 27% off, which misses. On metals the outcome was right for 42 of 43 molecules that react on heating, and 18 of 27 that leave whole, which misses. Another 5 of its slowest cases hadn't ended. No rate was checked for a precursor of Mo, Ru or Hf, on a native oxide, or for any precursor on a layer. The SiO₂ slab isn't in its lowest form. The values here count from the slab as it was prepared, unless they say otherwise.", "definitions": "Energies are electronic ones, in eV, with no zero-point term. A binding energy, a top and a reaction energy count from the surface and the molecule apart, and are negative where they lie lower. A reaction's top is its highest saddle, or what stands in for one, and its products may lie higher still. Its barrier is that top above the whole molecule's bound state, as it's given. No barrier was searched between that state and the gas or a path's start, so the desorption barrier is taken as the binding's size. A reaction's values are those of the site where its path was followed, and its product may lie lower at another. A table of the fastest reaction's rates takes each method's own fastest at each temperature. But on a layer each reaction's way in from the gas was followed too, and gives the top where it's the harder step. A layer's loss counts from the intact layer, with any co-reactant apart. It's that of one of the better-held molecules, so a weaker one may go sooner, and the last ones later. A method that has no value for it is given r²SCAN+rVV10's in the fates. Those and the uptakes are a freshly dosed layer's, before any co-reactant. A star marks what is bound to the surface, and ·H a molecule or ligand that has taken up a hydrogen.", "rates": {"about": "Rates are by transition-state theory, from each named method's energies on r²SCAN+rVV10's structures, with a value for each temperature. The spread is the range of the methods' logarithms. rev-vdW-DF2 and optB88-vdW are close kin, so their agreement shows little. Gases are ideal, with their translation, rigid rotation, symmetry number and spin. Calculated vibrations are r²SCAN+rVV10's harmonic ones, of the whole molecule and of the surface's light atoms that it engages. A small imaginary one counts as real, and any under 50 cm⁻¹ is raised to that. Estimated vibrations come from a rule of ours, which turns a gas's rigid motions into soft vibrations and is fitted to calculated ones, so their prefactors are only typical ones. On 919 calculated states, most of them outside that fit, it misses the free energy's thermal part by 12% on average (about 13-fold in a rate at 280 °C), and by far more with bulky ligands, so it's shifted to match a like calculated state where there is one. For a bulky precursor that is bonded or reacting on an insulator's layer, that shift instead comes from fits of ours to how tightly its structure is held, made on about 4,000 calculated states. With each face left out in turn, they miss those states' thermal part by 5% on average (about threefold in a rate at 250 °C). They're less sure in the most crowded states, and at a top that is no saddle. On a conductor's layer the same fits are used, and are less sure, since they were made on insulators. They're corrected there by half of their mean miss on the clean face, for that precursor or else for others. Every site is taken to cover 0.2 nm², to match the calculated one, to ignore its neighbours and to trap each molecule that strikes it while it's empty. Desorption follows from that by detailed balance. “At once” marks a constant over kT/h, about 10¹³ s⁻¹, where this theory fails and no spread is given. A reaction's rate is how fast an unreacted site is converted for good, if that were its only reaction. A product can fall back until its by-product leaves, or until a further step uses it up, which is assumed to take a second. Only the time that a site spends unreacted is counted, so a rate can exceed that step's. A reaction with no barrier, whose product lies below the bound molecule, is taken straight from the gas, with no wait as that molecule, so its rate is an upper limit. A layer's group that leaves as a molecule counts as lost only once it's in the gas. An H atom that splits off an arriving molecule on a metal is assumed not to return. The rate includes the wait for a molecule, so it can't exceed the collisions, and methods that all reach that limit may still differ on the barrier. Tunnelling, other conformers and a weakly bound molecule's free gliding are left out, so the spread isn't the whole error. These are single steps on an ideal face, and not rates of growth.", "celsius": [150, 250, 350], "pressures_Pa": {"precursor": 10, "inhibitor": 100, "co-reactant": 100}}, "surfaces": {"TiN(100)": {"is": "bare TiN(100)", "work_function_eV": {"r²SCAN+rVV10": 2.79}}, "SiO₂": {"is": "amorphous SiO₂ with 4.1 OH per nm²", "note": "This is one patch of 1.5 nm² of one glass, whose sites differ from each other and from other patches'. It has strained small rings, and hollows about 5 Å deep.", "slab's_band_edges_from_the_vacuum_eV": {"r²SCAN+rVV10": {"highest_filled": -8.15, "lowest_empty": -1.93}, "HSE06-D3(BJ)": {"highest_filled": -9.09, "lowest_empty": -1.75}}}}, "precursor_on_the_clean_surfaces": {"SiO₂": {"cell": "1.45 nm², 101 atoms before the gas, 1×1 k-points and 540 eV", "whole_molecule": {"held_by": "2 hydrogen bonds between its O and the face's H", "shortest_distances_Å": {"its O to the face's H": 1.79}, "bader_charge_of_the_bound_molecule_e": 0.03, "binding_energy_eV": {"r²SCAN+rVV10": -0.96, "rev-vdW-DF2": -0.81, "optB88-vdW": -1.17, "HSE06-D3(BJ)": -1.04, "ωB97M-V": -0.96, "spread": "0.36 eV (37%)"}, "vibrations": "calculated", "desorption": {"log10_prefactor_per_second_at_250_C": 19.0, "log10_rate_constant_per_second": {"r²SCAN+rVV10": [8.9, 10.8, 12.1], "rev-vdW-DF2": [10.7, 12.3, "at once"], "optB88-vdW": [6.4, 8.8, 10.4], "HSE06-D3(BJ)": [7.9, 10.1, 11.5], "ωB97M-V": [8.9, 10.8, 12.1], "spread": [4.3, 3.5, null]}}}, "fastest_reaction_by_r²SCAN+rVV10_at_250_C": {"equation": "Ru(chd)(CO)₃ → Ru(chd)(CO)₂* + CO", "doubts": ["Some of these results are doubtful; see the notes after them."], "sort": "loss of its CO to the gas", "lengths_at_its_top_Å": {"Ru–C, parting": 3.04, "Ru–O, forming": 2.7}, "reaction_energy_with_the_by_product_in_the_gas_eV": {"r²SCAN+rVV10": 0.91, "rev-vdW-DF2": 0.96, "optB88-vdW": 0.65, "HSE06-D3(BJ)": 0.76, "ωB97M-V": 0.55, "spread": "0.41 eV (45%)"}, "the_same_with_the_product_settled_to_a_lower_form_which_the_rates_do_not_use_eV": {"r²SCAN+rVV10": 0.72, "rev-vdW-DF2": 0.78, "optB88-vdW": 0.41, "HSE06-D3(BJ)": 0.58, "ωB97M-V": 0.39, "spread": "0.39 eV (54%)"}, "desorption_barrier_of_the_by_product_eV": {"r²SCAN+rVV10": 0.13, "rev-vdW-DF2": 0.11, "optB88-vdW": 0.16, "HSE06-D3(BJ)": 0.14, "ωB97M-V": 0.12, "spread": "0.05 eV (38%)"}, "vibrations": "calculated and estimated", "log10_prefactor_per_second_at_250_C": 14.9, "notes_on_the_results": {"doubts": ["Another proposed path, which might be lower, came to nothing in DFT."]}}, "other_reactions": [{"equation": "O–H* + Ru(chd)(CO)₃ → O–Ru(CO)₃(chd·H)*", "doubts": ["Its top is the highest structure on the lowest way through all that DFT's search calculated, and may be no true saddle."], "r²SCAN+rVV10": {"reaction_energy_eV": -0.69}, "notes_on_the_results": {"doubts": ["At 250 °C its product mostly falls back."]}}]}}, "inhibitor_on_the_clean_surfaces": {"TiN(100)": {"whole_molecule": {"held_by": "1 bond between its P and the face's N and 3 bonds between its O and the face's Ti", "shortest_distances_Å": {"its P to the face's N": 1.66, "its O to the face's Ti": 2.11}, "its_most_stretched_bond": "P–O, by 15%", "bader_charge_of_the_bound_molecule_e": -0.02, "binding_energy_eV": {"r²SCAN+rVV10": -1.8, "rev-vdW-DF2": -1.46, "optB88-vdW": -1.58, "spread": "0.34 eV (19%)"}, "vibrations": "calculated", "desorption": {"log10_prefactor_per_second_at_250_C": 20.9, "log10_rate_constant_per_second": {"r²SCAN+rVV10": [0.8, 4.7, 7.3], "rev-vdW-DF2": [4.8, 7.9, 10.0], "optB88-vdW": [3.4, 6.7, 9.0], "spread": [4.0, 3.2, 2.7]}}}, "fastest_reaction_by_r²SCAN+rVV10_at_250_C": {"equation": "BuPO₃H₂ → O₂P(OH)Bu* + H*, by O–H scission, with the H going to the face's N", "doubts": ["Some of these results are doubtful; see the notes after them."], "sort": "scission of its O–H bond at the face's N", "bader_charge_of_the_gas's_atoms_at_its_end_e": -0.43, "reaction_energy_eV": {"r²SCAN+rVV10": -2.67, "rev-vdW-DF2": -2.26, "optB88-vdW": -2.5, "spread": "0.41 eV (15%)"}, "vibrations": "calculated", "notes_on_the_results": {"doubts": ["No barrier was found on the path to its product, so its rate is an upper limit."]}}, "notes_on_the_results": {"doubts": ["The bound molecule's P has become five-fold, by a covalent bond to the face's N. The binding includes that addition, and no barrier to it was searched for."]}}, "SiO₂": {"cell": "1.45 nm², 101 atoms before the gas, 1×1 k-points and 540 eV", "whole_molecule": {"held_by": "2 hydrogen bonds between its O and the face's H and 2 hydrogen bonds between its H and the face's O", "shortest_distances_Å": {"its O to the face's H": 1.61, "its H to the face's O": 1.77}, "bader_charge_of_the_bound_molecule_e": 0.02, "binding_energy_eV": {"r²SCAN+rVV10": -1.62, "rev-vdW-DF2": -1.52, "optB88-vdW": -1.73, "HSE06-D3(BJ)": -1.7, "ωB97M-V": -1.57, "spread": "0.21 eV (13%)"}, "vibrations": "calculated", "desorption": {"log10_prefactor_per_second_at_250_C": 20.7, "log10_rate_constant_per_second": {"r²SCAN+rVV10": [2.3, 5.8, 8.2], "rev-vdW-DF2": [3.5, 6.8, 9.0], "optB88-vdW": [1.0, 4.8, 7.3], "HSE06-D3(BJ)": [1.3, 5.0, 7.5], "ωB97M-V": [2.9, 6.3, 8.6], "spread": [2.5, 2.0, 1.7]}}}, "fastest_reaction_by_r²SCAN+rVV10_at_250_C": {"equation": "OH* + BuPO₃H₂ → O₂P(OH)Bu* + H₂O", "sort": "condensation of its O–H with the face's O–H group", "lengths_at_its_top_Å": {"O–H, parting": 1.57, "Si–O, parting": 2.0, "H–O, forming": 1.0, "Si–O, forming": 1.71}, "reaction_energy_with_the_by_product_in_the_gas_eV": {"r²SCAN+rVV10": -0.85, "rev-vdW-DF2": -0.8, "optB88-vdW": -0.96, "HSE06-D3(BJ)": -0.97, "ωB97M-V": -0.88, "spread": "0.17 eV (20%)"}, "the_same_with_the_product_settled_to_a_lower_form_which_the_rates_do_not_use_eV": {"r²SCAN+rVV10": -1.06, "rev-vdW-DF2": -1.01, "optB88-vdW": -1.19, "HSE06-D3(BJ)": -1.18, "ωB97M-V": -1.04, "spread": "0.18 eV (17%)"}, "desorption_barrier_of_the_by_product_eV": {"r²SCAN+rVV10": 0.46, "rev-vdW-DF2": 0.36, "optB88-vdW": 0.41, "HSE06-D3(BJ)": 0.38, "ωB97M-V": 0.41, "spread": "0.10 eV (22%)"}, "vibrations": "calculated", "log10_prefactor_per_second_at_250_C": 12.1}, "other_reactions": [{"equation": "BuPO₃H₂ → O₂P(OH)Bu* + H*, by O–H scission, opening one of the face's Si–O bonds", "doubts": ["Some of these results are doubtful; see the notes after them."], "r²SCAN+rVV10": {"reaction_energy_eV": -1.45}, "notes_on_the_results": {"doubts": ["At 250 °C its product mostly falls back.", "Its top has no imaginary vibration among the atoms that were moved, so it's very flat, or needs more of the face to move.", "Its reaction energy is that of a lower form of the product, to which no way was calculated."]}}]}}, "inhibitor_layers": {"TiN(100)": {"form": "a layer of PC₄H₁₀O₃ from BuPO₃H₂, held by O–Ti bonds (BuPO₃H₂ → PC₄H₁₀O₃* + ½ H₂)", "doubts": ["Some of these results are doubtful; see the notes after them."], "molecules_in_the_cell": 10, "molecules_per_nm2": 5.6, "height_Å": 8.7, "bonds_to_the_face": {"O–Ti": {"for_each_molecule": 2.0, "mean_Å": 2.04}}, "share_of_the_face_hidden_from_above": 1.0, "widest_opening_from_above_Å": 0.0, "widest_opening_with_one_missing_Å": 1.9, "energy_of_adding_the_first_eV": {"r²SCAN+rVV10": -3.25, "rev-vdW-DF2": -2.82, "optB88-vdW": -3.09, "spread": "0.43 eV (13%)"}, "loss_by_heat": {"equation": "2 PC₄H₁₀O₃* → PC₄H₁₀O₂* + PC₄H₉O₃* + HO*", "doubts": ["An acid's layer on a metal may also decompose by C–H scission, which wasn't searched, and so may go far sooner than this.", "Some of these results are doubtful; see the notes after them."], "reaction_energy_eV": {"r²SCAN+rVV10": 2.65, "rev-vdW-DF2": 2.56, "optB88-vdW": 2.51, "spread": "0.14 eV (5%)"}, "vibrations": "calculated and estimated", "notes_on_the_results": {"doubts": ["By r²SCAN+rVV10 at 250 °C its product mostly falls back, so its rate of crossing is an upper limit on its decomposing by this path.", "In 2 PC₄H₁₀O₃* → PC₄H₁₀O₂* + PC₄H₉O₃* + HO* nothing was followed to the gas. Its products lie where the path ended, which may be far above their lowest places. So the molecule may decompose nearly as fast as it crosses that top."]}}, "loss_by_H₂": {"equation": "C₄H₁₀O₃P* + H₂ → BuPO₃H₂ + H*", "doubts": ["Some of these results are doubtful; see the notes after them."], "note": "In r²SCAN+rVV10 its top is crossed far faster than this, and the rate is set by the escape of what leaves.", "reaction_energy_with_the_by_product_adsorbed_eV": {"r²SCAN+rVV10": 2.33, "rev-vdW-DF2": 2.24, "optB88-vdW": 2.33, "spread": "0.09 eV (4%)"}, "vibrations": "calculated", "notes_on_the_results": {"doubts": ["A stretch of its way has no located saddle, and a higher one may lie there.", "This is of H₂'s binding. No bound state of the whole molecule was found."]}}, "notes_on_the_results": {"doubts": ["The program warned of the cell with 6 molecules (density in vacuum).", "The program warned of the cell with 7 molecules (density in vacuum).", "The program warned of the cell with 8 molecules (density in vacuum).", "The program warned of the cell with 9 molecules (density in vacuum).", "The program warned of the cell with 10 molecules (density in vacuum).", "The program warned of the cell with 11 molecules (density in vacuum).", "The program warned of the layer with a hole (density in vacuum)."]}}, "SiO₂": {"form": "a layer of PC₄H₁₀O₃ from BuPO₃H₂, held by O–Si bonds, in place of some of the face's OH (BuPO₃H₂ + OH* → PC₄H₁₀O₃* + H₂O)", "molecules_in_the_cell": 5, "molecules_per_nm2": 3.4, "height_Å": 6.0, "bonds_to_the_face": {"O–Si": {"for_each_molecule": 1.0, "mean_Å": 1.62}}, "hydrogen_bonds": {"the face's O–H to its O": {"for_each_molecule": 0.2, "mean_Å": 1.59}, "its O–H to the face's O": {"for_each_molecule": 0.2, "mean_Å": 1.89}}, "share_of_the_face_hidden_from_above": 0.88, "widest_opening_from_above_Å": 2.2, "widest_opening_with_one_missing_Å": 2.9, "face's_protons_left_in_the_cell": {"O–H": 1}, "energy_of_adding_the_first_eV": {"r²SCAN+rVV10": -1.03, "rev-vdW-DF2": -1.0, "optB88-vdW": -1.17, "HSE06-D3(BJ)": -1.16, "ωB97M-V": -1.01, "spread": "0.17 eV (17%)"}, "loss_by_heat": {"equation": "C₄H₁₀O₃P* + H* → BuPO₃H₂", "doubts": ["Some of these results are doubtful; see the notes after them."], "note": "In r²SCAN+rVV10 its top is crossed far faster than this, and the rate is set by the escape of what leaves.", "reaction_energy_with_the_by_product_in_the_gas_eV": {"r²SCAN+rVV10": 3.76, "rev-vdW-DF2": 3.46, "optB88-vdW": 3.73, "HSE06-D3(BJ)": 3.72, "ωB97M-V": 3.72, "spread": "0.30 eV (8%)"}, "vibrations": "calculated", "notes_on_the_results": {"doubts": ["The layer is crowded, in that its weakest molecule gains 0.4 eV less than a lone one in r²SCAN+rVV10. Any one molecule's loss can relieve that, so a fast loss may only thin the layer.", "At the end of the path of C₄H₁₀O₃P* + H* → BuPO₃H₂, what should leave has given a proton away, and is still bonded to the face's Si. So that state isn't the equation's products, and no energy is given for those on the surface."]}}, "loss_by_H₂": {"equation": "C₄H₁₀O₃P* + H₂ → BuPO₃H₂ + H*", "doubts": ["Some of these results are doubtful; see the notes after them."], "vibrations": "calculated", "notes_on_the_results": {"doubts": ["The layer is crowded, in that its weakest molecule gains 0.4 eV less than a lone one in r²SCAN+rVV10. Any one molecule's loss can relieve that, so a fast loss may only thin the layer."]}}}}, "precursor_on_a_full_layer": {"TiN(100)": {"cell": "1.78 nm², with 340 atoms in the slab and its layer, 2×2 k-points and a cutoff of 540 eV", "not_searched": ["The clean face's reaction Ru(chd)(CO)₃ → C₉H₇O₃Ru* + H*, by C–H scission, with the H going to the face's N wasn't searched here.", "The clean face's reaction Ru(chd)(CO)₃ → RuC₉H₈O₃*, with new covalent bonds wasn't searched here."], "whole_molecule": {"held_by": "no bond or hydrogen bond, going by distances", "shortest_distances_Å": {"its O to an inhibitor's H": 2.66}, "height_of_its_Ru_above_the_undisturbed_layer's_highest_heavy_atom_Å": 3.8, "bader_charge_of_the_bound_molecule_e": -0.01, "binding_energy_eV": {"r²SCAN+rVV10": -0.37, "rev-vdW-DF2": -0.32, "optB88-vdW": -0.49, "spread": "0.17 eV (46%)"}, "vibrations": "estimated", "desorption": {"log10_rate_constant_per_second": {"r²SCAN+rVV10": ["at once", "at once", "at once"], "rev-vdW-DF2": ["at once", "at once", "at once"], "optB88-vdW": ["at once", "at once", "at once"]}}}}, "SiO₂": {"cell": "1.45 nm², with 181 atoms in the slab and its layer, 1×1 k-points and a cutoff of 540 eV", "whole_molecule": {"held_by": "no bond or hydrogen bond, going by distances", "shortest_distances_Å": {"its O to an inhibitor's H": 2.46}, "height_of_its_Ru_above_the_undisturbed_layer's_highest_heavy_atom_Å": 0.2, "bader_charge_of_the_bound_molecule_e": -0.01, "binding_energy_eV": {"r²SCAN+rVV10": -0.77, "rev-vdW-DF2": -0.68, "optB88-vdW": -1.0, "HSE06-D3(BJ)": -0.76, "ωB97M-V": -0.83, "spread": "0.32 eV (42%)"}, "vibrations": "estimated", "desorption": {"log10_prefactor_per_second_at_250_C": 18.1, "log10_rate_constant_per_second": {"r²SCAN+rVV10": [11.6, 12.8, "at once"], "rev-vdW-DF2": [12.6, "at once", "at once"], "optB88-vdW": [8.8, 10.6, 11.8], "HSE06-D3(BJ)": [11.7, 12.9, "at once"], "ωB97M-V": [10.8, 12.2, "at once"], "spread": [3.8, null, null]}}}}}, "precursor_on_a_layer_with_one_molecule_missing": {"TiN(100)": {"cell": "1.78 nm², with 322 atoms in the slab and its layer, 2×2 k-points and a cutoff of 540 eV", "not_searched": ["The clean face's reaction Ru(chd)(CO)₃ → C₉H₇O₃Ru* + H*, by C–H scission, with the H going to the face's N wasn't searched here.", "The clean face's reaction Ru(chd)(CO)₃ → RuC₉H₈O₃*, with new covalent bonds wasn't searched here."], "whole_molecule": {"held_by": "no bond or hydrogen bond, going by distances", "shortest_distances_Å": {"its H to an inhibitor's H": 2.18}, "height_of_its_Ru_above_the_undisturbed_layer's_highest_heavy_atom_Å": 1.6, "bader_charge_of_the_bound_molecule_e": -0.01, "binding_energy_eV": {"r²SCAN+rVV10": -0.59, "rev-vdW-DF2": -0.47, "optB88-vdW": -0.76, "spread": "0.29 eV (49%)"}, "vibrations": "estimated", "desorption": {"log10_rate_constant_per_second": {"r²SCAN+rVV10": [12.4, "at once", "at once"], "rev-vdW-DF2": ["at once", "at once", "at once"], "optB88-vdW": [10.3, 11.8, 12.8]}}}}, "SiO₂": {"cell": "1.45 nm², with 165 atoms in the slab and its layer, 1×1 k-points and a cutoff of 540 eV", "whole_molecule": {"held_by": "no bond or hydrogen bond, going by distances", "shortest_distances_Å": {"its Ru to an inhibitor's O": 3.48}, "height_of_its_Ru_above_the_undisturbed_layer's_highest_heavy_atom_Å": -2.5, "bader_charge_of_the_bound_molecule_e": 0.0, "binding_energy_eV": {"r²SCAN+rVV10": -0.84, "rev-vdW-DF2": -0.72, "optB88-vdW": -1.11, "HSE06-D3(BJ)": -0.86, "ωB97M-V": -0.94, "spread": "0.39 eV (46%)"}, "vibrations": "estimated", "desorption": {"log10_prefactor_per_second_at_250_C": 18.1, "log10_rate_constant_per_second": {"r²SCAN+rVV10": [9.4, 11.1, 12.2], "rev-vdW-DF2": [10.8, 12.2, 13.1], "optB88-vdW": [6.1, 8.4, 10.0], "HSE06-D3(BJ)": [9.1, 10.9, 12.0], "ωB97M-V": [8.2, 10.1, 11.4], "spread": [4.7, 3.8, 3.1]}}}, "fastest_reaction_by_r²SCAN+rVV10_at_250_C": {"equation": "[C₄H₁₀O₃P]* + Ru(chd)(CO)₃ → [C₄H₁₀O₃P]Ru(chd)(CO)₂* + CO, where the inhibitor's group is in square brackets", "doubts": ["Some of these results are doubtful; see the notes after them."], "sort": "an attack at a lone pair of the inhibitor's O", "lengths_at_its_top_Å": {"Ru–C, parting": 2.81, "Ru–O, forming": 2.79}, "reaction_energy_with_the_by_product_in_the_gas_eV": {"r²SCAN+rVV10": 0.81, "rev-vdW-DF2": 0.81, "optB88-vdW": 0.43, "HSE06-D3(BJ)": 0.71, "ωB97M-V": 0.49, "spread": "0.38 eV (47%)"}, "desorption_barrier_of_the_by_product_eV": {"r²SCAN+rVV10": 0.2, "rev-vdW-DF2": 0.19, "optB88-vdW": 0.28, "HSE06-D3(BJ)": 0.21, "ωB97M-V": 0.22, "spread": "0.09 eV (45%)"}, "vibrations": "estimated", "log10_prefactor_per_second_at_250_C": 13.0, "notes_on_the_results": {"doubts": ["Its saddle wasn't followed down to the reactants and the products.", "Its saddle comes from an annealed start. The first start gave only a constrained structure, which lay at about its product's level or under it. A lower saddle may exist."]}}, "other_reactions": [{"equation": "O–H* + Ru(chd)(CO)₃ → O–Ru(CO)₃(chd·H)*", "r²SCAN+rVV10": {"reaction_energy_eV": 0.55}, "notes_on_the_results": {"doubts": ["At 250 °C its product mostly falls back."]}}]}}, "comparison": {"about": "These are calculated steps on ideal slabs, and no forecast of whether or where a film grows, even where the methods agree. A rule that we built on such steps called 22 of 50 published cases of selective deposition rightly (44%), where always saying “no selectivity” gets 25. What follows comes from the same states as the rates above. The precursor's uptake is how often an empty site gains it for at least a second. Where the bound molecule stays that long, every collision is assumed to count, less any that a calculated saddle before that state turns back. Otherwise it's the collisions times the chance of its likeliest reaction that leaves its central atom there. It has a range where a product can fall back or carry that atom off, or where the whole molecule, if it ignored its neighbours, would fill most sites but leaves within a second, as the further step that uses that state up takes a second or no time. Where r²SCAN+rVV10 has a by-product leave within that second, its calculated exit is the further step, and gives no range. By our own criterion the inhibitor stays where a lone molecule takes the layer's form within 100 s at 100 Pa, and then can't return to the gas within a second. A form that loses an H to a metal, or an acidic one to a bare metallic nitride's N or a metal's adsorbed O (whose hop to the metal is assumed), stays instead unless it's over 0.2 eV uphill in free energy, with that H adsorbed or gone as H₂ at 0.1 Pa, and always where we lack the H's energy. The layer is then taken to be complete, unless heat removes one of its molecules, or takes one over the top of a scission on a metal (other than a β hydrogen's), within a second, which may only thin it, and the precursor then has no rate. Nor has it where a form that wouldn't last crosses such a top, or loses one of two fragments other than H, sooner than it returns to the gas. Otherwise, where no form stays the surface is taken to be clean, though a few molecules may still break there, and where only another form does, whose layer wasn't calculated, the precursor has no rate. A layer is full by our own cut-off on what a further molecule gains, and a missing molecule's site is as it was before the inhibitor came. Further bonds, cross-links and reactions of a molecule's leftover ligands are left out, and only a few sorts of loss were searched. A form that has given off a by-product is assumed not to return, though on a hydroxylated oxide it might, by taking a neighbouring OH's proton.", "the_inhibitor's_fate": {"TiN(100)": {"note": "These leave out a possible way of decomposing, which wasn't searched.", "r²SCAN+rVV10": ["stays", "stays", "stays"], "rev-vdW-DF2": ["stays", "stays", "stays"], "optB88-vdW": ["stays", "stays", "stays"]}, "SiO₂": {"r²SCAN+rVV10": ["stays", "stays", "stays"], "rev-vdW-DF2": ["stays", "stays", "stays"], "optB88-vdW": ["stays", "stays", "stays"], "HSE06-D3(BJ)": ["stays", "stays", "stays"], "ωB97M-V": ["stays", "stays", "stays"]}}, "log10_of_the_precursor's_uptake_on_TiN(100)_over_that_on_SiO₂": {"without the inhibitor": {"r²SCAN+rVV10": ["3.9 to 11.7", "3.2 to 13.5", "2.7 to 11.9"], "rev-vdW-DF2": ["-1.4 to 12.9", "-1.1 to 12.1", "-1.0 to 9.7"], "optB88-vdW": ["-1.4 to 10.0", "-1.1 to 10.5", "-1.0 to 8.7"], "spread": [5.3, 4.3, 3.7]}}, "at_250_C": {"the inhibitor": "By r²SCAN+rVV10, on TiN(100) the inhibitor stays, and on SiO₂ it stays. On TiN(100) the layer may decompose far sooner than calculated, by a scission that wasn't searched.", "without the inhibitor": "By r²SCAN+rVV10, on TiN(100) the precursor is taken up by reacting (Ru(chd)(CO)₃ → C₉H₇O₃Ru* + H*, by C–H scission, on the face's metal atoms), at about 10^2 s⁻¹, or at about 10^4 s⁻¹ if the product of another path (Ru(chd)(CO)₃ → Ru(chd)(CO)₂* + CO*), which can fall back, is used up at once. On TiN(100) part of that reaction's way has no calculated top, so the rate may be too high. On TiN(100) that holds only if the H that it loses doesn't return. On SiO₂ the precursor is taken up by reacting (Ru(chd)(CO)₃ → Ru(chd)(CO)₂* + CO), at about 10^-9 s⁻¹, or at very roughly 10^-1 s⁻¹ if the product of another path (O–H* + Ru(chd)(CO)₃ → O–Ru(CO)₃(chd·H)*), which can fall back, is used up at once. On SiO₂ that reaction may have an easier way than the one that is given, so the rate may be too low. Its calculated uptake is at least tenfold faster on TiN(100) by r²SCAN+rVV10, but left undecided between the two by rev-vdW-DF2 and optB88-vdW."}}, "run_times": {"about": "Measured hours of all the calculations that this pair draws on, most of which other records share. A card is a GPU.", "programs": ["dft", "dft", "PET-MAD-S 1.6.0", "dft-python", "simple-dftd3 1.7"], "r²SCAN+rVV10": {"core_hours": 3243.26, "card_hours": 0.89}, "rev-vdW-DF2": {"core_hours": 295.86}, "optB88-vdW": {"core_hours": 313.29}, "HSE06-D3(BJ)": {"core_hours": 39.15, "card_hours": 0.21}, "ωB97M-V": {"core_hours": 227.07, "card_hours": 0.4}, "searches, and other runs": {"core_hours": 1876.04, "card_hours": 0.31}}}